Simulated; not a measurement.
{"formula": "Sc6Rh5Cu", "space_group": "Immm", "property": "orbital make-up of the electronic states", "method": {"name": "r²SCAN, with Löwdin's projections of the states", "program": "our DFT code", "known_error": "In our tests on 61 crystals, our DFT code and VASP agreed within 0.05 eV on a centre and 1 point on a share nine times in ten, but another choice of orbitals often changes a share by 10 to 60% of itself, and typically moves a centre by 0.1 eV, or by 0.3 for an early metal's d and 0.7 for a metal's p."}, "notes": ["Our DFT code projects the states on free atoms' orbitals, made orthogonal by Löwdin's method, and our own script averages over energy, so counts and shares are approximate.", "A shell's centre is the mean energy of the middle 80% of its filled states, over all its element's atoms, and its marks are the means around their 10% and 90% points. Its count includes its share of the bonds, so a formally empty shell has one too.", "Energies are from the Fermi level, and states are counted down to −12 eV, or −17 for Sc 3d. A shell may have gaps between its marks, so its centre is a mean and needn't be a level. Weight in a distant band can pull a mark far out, and the centre too.", "Densities of states are of both spins, and are converged to about 5%, except beside narrow peaks and in dips. Those at the Fermi level are averaged over about 0.1 eV, so beside a steep edge they take in its tail.", "The rest of the states lies in shells that aren't named, such as most elements' outer s, or in no orbital, as between the atoms. Most metals' empty p shells aren't projected on, so their neighbours' counts and shares take in part of that weight.", "The d shell of Sc is wide enough to take in part of the neighbours' states, so its weight in the filled states and at the Fermi level can be too high."], "values": {"filled_shells": {"Sc 3d": {"electrons_per_atom": 1.8, "centre_eV": -2.55, "lower_mark_eV": -4.2, "upper_mark_eV": -0.5}, "Rh 4d": {"electrons_per_atom": 8.4, "centre_eV": -2.89, "lower_mark_eV": -4.0, "upper_mark_eV": -1.8}, "Cu 3d": {"electrons_per_atom": 9.7, "centre_eV": -3.43, "lower_mark_eV": -4.0, "upper_mark_eV": -2.5}}, "states_at_the_fermi_level_per_eV_per_atom": 0.49, "mean_states_per_eV_per_atom_in_ranges_from_the_fermi_level": {"−1.5 to 0 eV": 0.42, "−0.3 to 0 eV": 0.46, "0 to 0.3 eV": 0.53, "0 to 1.5 eV": 0.76}, "shares_at_the_fermi_level_percent": {"Sc 3d": 43, "Rh 4d": 26, "Cu 3d": 3, "the rest": 28}, "states_at_the_fermi_level_per_eV_per_atom_of_its_element": {"Sc 3d": 0.42, "Rh 4d": 0.31, "Cu 3d": 0.17}}, "structure": {"cell": {"a": 4.562, "b": 6.377, "c": 13.716}, "sites": [["Sc", "4g", 0, 0.2489, 0], ["Sc", "8l", 0, 0.2501, 0.3325], ["Rh", "2b", 0, 0.5, 0.5], ["Rh", "4i", 0, 0, 0.1659], ["Rh", "4j", 0.5, 0, 0.3333], ["Cu", "2c", 0.5, 0.5, 0]], "relaxed_in": "r²SCAN", "starting_structure": "a calculated one from the Alexandria database"}, "ground_state": {"method": "r²SCAN", "program": "our DFT code", "energy_above_hull_meV_per_atom": 14, "magnetic_order": "none"}, "notes_on_the_results": {"notes": ["Within 1.5 eV of the Fermi level the density of states, per eV and atom and averaged over about 0.1 eV, is highest (1.29) at the upper end of that range. Within 1.5 eV of the Fermi level it is lowest (0.35) at −0.65 eV."]}, "run_times": {"this_property": ["Our DFT code, r²SCAN single point with density of states (12 atoms, 8×8×8 k-mesh, 15×15×15 k-mesh for the density of states): 60 s on 16 vCPUs (AMD EPYC)."]}}